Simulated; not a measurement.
{"formula": "BaIn2Bi2", "space_group": "P6_3/mmc", "property": "plasma frequency and Fermi velocity", "method": {"name": "r²SCAN+rVV10", "program": "The DFT code and BoltzTraP2 26.3.1", "known_error": "In our tests on 28 metals, its plasma frequencies missed the measured ones by 13% in the median and were mostly too high, most of all in the magnets Fe and FeSn, at 1.7 and 2.6 times the measured."}, "notes": ["The remaining notes are on the crystal's structure and ground state.", "The ground state's two gaps alone don't show whether spin–orbit coupling has inverted the bands."], "caution": "Some of these results are doubtful; see the notes after them.", "structure": {"cell": {"a": 4.725, "c": 19.336}, "sites": [["Ba", "2a", 0, 0, 0], ["In", "4f", "1/3", "2/3", 0.1777], ["Bi", "4f", "1/3", "2/3", 0.6162]], "relaxed_in": "r²SCAN+rVV10", "starting_structure": "a calculated one, made by putting other elements into a structure from the Materials Project or the Crystallography Open Database and relaxing it with the learned potential PET-OMat"}, "values": {"plasma_frequency_eV": null, "rms_fermi_velocity_1e5_m_per_s": null, "resistivity_times_mean_free_path_1e-16_ohm_m2": null}, "ground_state": {"method": "r²SCAN+rVV10", "program": "dft", "energy_above_hull_meV_per_atom": 14, "magnetic_order": "none"}, "notes_on_the_results": {"notes": ["BoltzTraP2 interpolated the bands from 14630 irreducible k-points. The sums over the Fermi surface are at 300 K, without spin–orbit coupling. The plasma frequency is Drude's, unscreened. All electrons are taken to have one mean free path λ, which isn't calculated. Correlations that make electrons heavier are left out. The figures below failed a check, so they are only a guide, and aren't given as values.", "The plasma frequency is 0.30 eV in the ab plane and 0.29 along c, with a root mean square of 0.30. The root-mean-square velocity is 4.93 × 10⁵ m/s. On their own k-mesh, these sums have 0.005 states per eV and atom at the Fermi level.", "The resistivity times λ is 3100 × 10⁻¹⁶ Ω m² in the ab plane and 2600 along c, with a harmonic mean of 2900. A product of over 999 isn't given as a value, since it is only rough, and the k-mesh's noise can make it far too low.", "With under 0.02 states per eV and atom at the Fermi level the sums are unsure, since the k-meshes may miss or misjudge such small pockets of carriers. The valence and conduction bands overlap by next to nothing, if at all, so the number of carriers depends strongly on the temperature.", "These figures aren't settled: between the two densest k-meshes that were used, the lowest, the middle and the highest plasma frequency differ by 0.02, 0.02 and 0.02 eV, and their root mean square by 7%.", "The remaining notes are on the crystal's structure and ground state.", "The crystal lies 14 meV per atom above another structure of this formula, one built by analogy with a form of BaIn₂P₂, in space group P2_1/m.", "The ground state's bands, in r²SCAN+rVV10, touch or overlap only slightly, and that functional can close a real gap."]}, "run_times": {"this_property": ["r²SCAN+rVV10 single point with band energies (10 atoms, 98 k-points, bands at 28 k-points): 27 s on 4 vCPUs (Intel Xeon).", "r²SCAN+rVV10 single point with band energies, 21 runs (10 atoms, 98 k-points): from 10 s (bands at 72 k-points) to 2.0 min (bands at 2,438 k-points) on 16 vCPUs (AMD EPYC), summing to 20 min.", "BoltzTraP2, band interpolation and Boltzmann transport, 6 runs (10 atoms, 3 bands): from 2 s (28 irreducible k-points) to 34 s (2,168 irreducible k-points) on 4 vCPUs (Intel Xeon), summing to 50 s.", "BoltzTraP2, band interpolation and Boltzmann transport, 2 runs (10 atoms, 3 bands): 2.7 min (5,330 irreducible k-points) and 25 min (14,630 irreducible k-points) on 32 vCPUs.", "Together these used 20 vCPU-hours."]}}